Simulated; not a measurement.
{"formula": "CoGa2O4", "space_group": "Imm2", "property": "relaxed structure and ground state", "method": {"name": "AM05", "program": "VASP 6.6.1", "in_general": "The crystal is relaxed with density functional theory in VASP, a plane-wave PAW code, using AM05, a GGA functional, with spin. DFT starts from a learned potential's guess (PET-MAD or PET-OMat) where that lies near the starting structure, and from the starting structure too where the guess goes far. A few collinear magnetic orders are tried wherever a moment survives, and the relaxation keeps the starting symmetry unless such an order lowers it. All this is at 0 K, for perfectly ordered crystals, without zero-point energy, spin–orbit coupling, a Hubbard U or long-range dispersion forces. VASP gives the energies, forces and stresses, and our own optimiser moves the atoms and the cell, with the stress corrected for the finite cutoff.", "caveats": ["The ground state's runs didn't search the filling of the open d or f shell, so a state of lower energy, perhaps with a gap, may have been missed.", "The real crystal is a cubic spinel with somewhat over half its Co on octahedral sites, mixed with Ga, and the rest on tetrahedral ones. This is an ordered model with all of it on octahedral sites, in Imma, whose a and b axes lie at 45° to the cube's."]}, "caution": "Some of these results are doubtful; see the notes after them.", "values": {"volume_Å3_per_atom": 10.16, "density_g_per_cm3": 6.12, "band_gap_eV": 0.0, "magnetic_order": "antiferromagnetic", "net_spin_moment_μB_per_formula_unit": 0.0, "largest_atomic_spin_moment_μB": 2.41}, "structure": {"cell": {"a": 5.677, "b": 5.975, "c": 8.39}, "sites": [["Co", "4c", 0.2264, 0, 0], ["Ga", "2a", 0, 0, 0.3885], ["Ga", "2b", 0, 0.5, 0.1191], ["Ga", "4d", 0, 0.2533, 0.7443], ["O", "4c", 0.2323, 0, 0.7507], ["O", "4c", 0.2594, 0, 0.2455], ["O", "4d", 0, 0.2548, 0.982], ["O", "4d", 0, 0.2638, 0.5108]], "relaxed_in": "AM05", "starting_structure": "a calculated one from the Alexandria database", "before_relaxation": {"space_group": "Imma", "cell": {"a": 5.86, "b": 6.003, "c": 8.452}, "sites": [["Co", "4c", 0.25, 0.25, 0.25], ["Ga", "4a", 0, 0, 0], ["Ga", "4e", 0, 0.25, 0.6348], ["O", "8h", 0, 0.0065, 0.2361], ["O", "8i", 0.2352, 0.25, 0.9984]]}}, "notes_on_the_results": {"notes": ["Relaxed CoGa₂O₄: space group Imm2, 14 atoms in the primitive cell, 10.16 Å³ per atom, 6.12 g/cm³", "The crystal began in space group Imma with 14 atoms in the primitive cell, and lost some of that symmetry.", "Neighbours: Co has 6 O at 2.00 to 2.10 Å and 1 Co at 2.57 Å [CoO₆ octahedron, angles 84 to 99°]. Ga1 and Ga2 have 4 O at 1.86 to 1.90 Å [GaO₄ tetrahedron, angles 102 to 114°]. Ga3 has 6 O (1 at 1.96, 1 at 1.99 and 4 at 2.01 Å) [GaO₆ octahedron, angles 82 to 96°]. O1 and O2 have 3 Ga at 1.88 to 2.01 Å and 1 Co at 2.07 to 2.09 Å. O3 and O4 have 2 Ga at 1.86 to 1.99 Å and 2 Co at 2.00 to 2.10 Å. The shortest Co–Ga distance is 2.92 Å and Ga–Ga 2.95 Å.", "Elemental O couldn't be calculated in AM05, so there is no formation energy.", "Magnetism: antiferromagnetic, with no net moment. Spins are parallel out to 2.57 Å, and opposed in all of the Co–Co pairs at 3.11 Å. The spins form (110) layers 1.9 to 2.3 Å apart, two up and two down. The moments within atomic spheres, whose radii are about 0.4 of each atom's shortest bond and so grow with it, are Co ±2.41, O3 ±0.13, O2 ±0.05, O1 ±0.05 μB.", "This is the lowest state found from nine collinear starts. On the structure to which parallel spins first relaxed, rougher runs with fewer k-points give the states these energies in meV per Co, by the share of Co–Co pairs that are opposed: none at 2.84 Å, half at 5.16 Å and all at 5.97 Å, −13.6; none at 2.84 Å, all at 5.16 Å and none at 5.97 Å, −12.5; parallel, 0; this order (half at 2.84 Å, half at 5.16 Å and all at 5.97 Å), +33; all at 2.84 Å, none at 5.16 Å and none at 5.97 Å, +128. With each relaxed and with the full k-points, this state lies 6.8 meV per Co below parallel spins. The order that is lowest in the list ends 12.0 meV per Co above this one. It seems to lack the change of structure that this one has. So that difference may be no coupling of the spins, and the pattern of the opposed spins is in doubt. The list leaves out further states, from +39 up.", "This order ends lower than in the list, after a relaxation that shifts atoms by up to 0.13 Å.", "Parallel spins gain 19.6 meV per Co by a distortion that changes the crystal's symmetry, to which an opposed order led, and the comparison allows for that.", "Band gap (AM05): none, or under 0.05 eV, as the valence and conduction bands touch or nearly do. The density of states at the Fermi level, averaged over about 0.1 eV, is 0.73 per eV per atom."], "on_the_method": {"caveats": ["The order that is lowest in the list ends 12.0 meV per Co above this one. It seems to lack the change of structure that this one has. So that difference may be no coupling of the spins, and the pattern of the opposed spins is in doubt."]}}, "run_times": {"this_calculation": ["The learned potential PET-OMat, first guess at the structure, which DFT may not use (14 atoms): 7 s on 4 vCPUs (AMD EPYC).", "VASP, AM05 single point, 7 runs (14 atoms): from 48 s (5×5×5 k-mesh, light settings) to 4.6 min (7×7×7 k-mesh, spin-polarised) on 16 vCPUs, summing to 17 min.", "VASP, AM05 single point, 12 runs (28 atoms, spin-polarised): from 2.7 min (64 k-points, light settings) to 31 min (192 k-points) on 32 vCPUs, summing to 99 min.", "The learned potential PET-OMat, finite-difference Hessian to precondition DFT's relaxation, 6 runs: from 10 s (14 atoms) to 18 s (28 atoms) on 4 vCPUs (AMD EPYC), summing to 82 s.", "VASP, AM05 relaxation, 3 runs (14 atoms): from 4.5 min (144 k-points, 7 steps) to 7.8 min (5×5×5 k-mesh, spin-polarised, 4 steps) on 16 vCPUs, summing to 18 min.", "VASP, AM05 relaxation, 3 runs (28 atoms, spin-polarised): from 23 min (72 k-points, 5 steps) to 34 min (192 k-points, 3 steps) on 32 vCPUs, summing to 80 min.", "VASP, AM05 single point with band energies (28 atoms, 192 k-points, bands at 149 k-points, spin-polarised): 27 min on 32 vCPUs (AMD EPYC).", "Together these used 120 vCPU-hours."]}}